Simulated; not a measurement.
{"formula": "Cs2Te3", "space_group": "Cmc2_1", "property": "point defect", "of": {"defect": "I on Te's site", "site": ["Te", "8b", 0.2495, 0.3326, 0.8516]}, "method": {"name": "r²SCAN+rVV10 supercell at one k-point, searched from several starting structures in PBEsol, corrected for its size, and set against HSE06's band edges", "program": "VASP 6.6.1, with our DFT code for the band edges and the permittivity, and pydefect 0.10.1 for the correction"}, "notes": ["Charges from +1 to −1 were calculated, in a supercell of 50 atoms whose images lie 12.1 Å apart. There, at one mean-value k-point, away from Γ, VASP relaxed eleven defect structures with PBEsol, and then, with r²SCAN+rVV10, the best at each charge that the defect held. A relaxation stops, often at its first step in the second functional, once it is predicted to gain under 4 meV more in the first or 8 meV in the second, and that gain is counted. One that runs out of steps may have up to 50 meV left. The size correction (after Kumagai and Oba) uses a static permittivity of 6.0 to 14.5 by axis. Of two sites it is on the one that is lowest at a charge of +1, by 1.59 eV in PBEsol. Its other charges were started only there, and on another site its levels may differ.", "The remaining notes are on the crystal's structure and ground state.", "Without spin–orbit coupling, a narrow gap in r²SCAN+rVV10 of a compound of Sb, Te, Hg or Tl can be too wide as well as too narrow."], "caution": "Some of these results are doubtful; see the notes after them.", "values": {"host_band_gap_eV": 1.16, "stable_charges": [1, 0], "further_charges_may_be_stable": true, "transition_levels": [{"charges": "+1/0", "above_valence_band_eV": 0.68, "below_conduction_band_eV": 0.48}], "formation_energy_with_fermi_level_at_valence_band_top_eV": {"+1": -0.11, "0": 0.57, "-1": 1.86}, "formation_energy_with_fermi_level_in_mid_gap_eV": 0.47, "growth_for_these_energies": {"favours_the_defect": "most", "chemical_potentials_from_elements_at_0_K_eV": {"I": -1.43, "Te": -0.09}, "in_equilibrium_with": ["solid Cs₂Te₅ from the Materials Project", "solid CsI from the Materials Project"]}, "unpaired_electrons": {"+1": 0, "0": 1}, "capture_of_a_carrier": {"charge_before": 0, "captures": "hole", "zero_phonon_line_eV": 0.68, "relaxation_energy_eV": 0.19, "mean_phonon_energy_meV": 8, "huang_rhys_factor": 22.4, "classical_barrier_to_nonradiative_capture_eV": 0.33, "emission_peak_if_radiative_eV": 0.49, "emission_width_at_300_K_eV": 0.23}}, "structure": {"cell": {"a": 8.581, "b": 12.132, "c": 8.567}, "sites": [["Cs", "4a", 0, 0.0802, 0], ["Cs", "4a", 0, 0.4095, 0.2168], ["Te", "4a", 0, 0.2808, 0.6539], ["Te", "8b", 0.2495, 0.3326, 0.8516]], "relaxed_in": "r²SCAN+rVV10", "starting_structure": "a calculated one from the Materials Project"}, "ground_state": {"method": "r²SCAN+rVV10", "program": "our DFT code", "energy_above_hull_meV_per_atom": 0, "magnetic_order": "none"}, "notes_on_the_results": {"notes": ["Aligned by the mean electrostatic potential, HSE06's valence-band top lies 0.28 eV below r²SCAN+rVV10's, and its conduction-band bottom 0.13 eV above r²SCAN+rVV10's, whose gap is 0.76 eV with the supercell's settings. These values leave out spin–orbit coupling, which narrows the ground state's gap by 0.05 eV. Unless it is said below, a deep level stays put while those edges move, so its depth changes by that edge's shift.", "No negative state was found to be stable in the gap (though the crossing (0/−1) lies only 0.12 eV inside the conduction band).", "At a charge of +1, it has 3 Te at 3.58 to 4.35 Å and 6 Cs at 3.82 to 3.90 Å, where Te had 3 Te at 2.80 to 4.28 Å and 6 Cs at 3.82 to 3.96 Å, and one Te atom has moved 0.8 Å away from the defect's site. At a charge of 0, with one unpaired electron and 60% of the atoms' spin on three Te, it has 4 Te at 3.61 to 4.39 Å and 6 Cs at 3.76 to 3.98 Å, where Te had 4 Te at 2.80 to 4.30 Å and 6 Cs at 3.82 to 3.96 Å.", "At a charge of 0 the defect can capture a hole from the valence-band top, which frees 0.68 eV. The atoms then move, by 6.4 amu^½ Å in mass-weighted distance, and give 0.19 eV to phonons, so the emission peaks at 0.49 eV. Of that relaxation, 0.04 eV is the correction for the cell's size, mostly for the ions' polarisation beyond it. The motion and its forces are only those within the cell. By the forces that set off that motion, the phonons' mean energy is 8 meV, and so the Huang–Rhys factor is 22. That makes the band 0.09 eV wide at half its height in the cold, and 0.23 eV at 300 K. The two states' parabolas cross 0.33 eV up, which is the classical barrier to capture without light. Any error in HSE06's gap passes into these energies. Stiff modes rule the phonons' mean energy, so the Huang–Rhys factor is a lower bound. In our tests in GaN, this method's emission peaks were 0.15 to 0.9 eV too low.", "At a charge of −1 the extra electrons spread widely from each of the search's usual starting structures that settled in PBEsol, whose conduction band lies too low. So three distorted starting structures were relaxed again at a k-point where that band lies 0.17 eV higher. None gave a settled structure with those electrons localised in the gap. A DX centre isn't ruled out.", "I₂ is taken as no richer than at 1000 K and 1 bar, and all else is at 0 K. With the Fermi level less than 0.11 eV above the valence-band top its energy is below zero, so it would form until it had pushed the Fermi level back.", "At a charge of −1, where it isn't stable, the last carriers may be the band's own, which only so small a cell holds near the defect. Only the nearest neighbours are listed, so longer bonds may be left out."], "on_the_method": {"known_error": "Twenty donors' levels were 0.15 eV from measured ones on average, but the seven deeper than 0.1 eV were 0.4 off and the worst 1.4; formation energies were 0.5 eV off for Schottky and Frenkel pairs, nearly all in halides, and a like calculation of neutral oxygen vacancies was 0.8 eV off."}}, "run_times": {"this_property": ["Our DFT code, r²SCAN single point, 2 runs (10 atoms): 14 s (3×3×3 k-mesh) and 29 s (90 k-points) on 4 vCPUs (AMD EPYC).", "Our DFT code, r²SCAN single point with band energies (10 atoms, 60 k-points, bands at 78 k-points): 23 s on 16 vCPUs (AMD EPYC).", "Our DFT code, r²SCAN single point with band energies (10 atoms, 60 k-points, bands at 17 k-points): 37 s on 4 vCPUs (AMD EPYC).", "Our DFT code, HSE06 single point with band energies (10 atoms, 48 k-points, bands at 3 k-points): 2.4 min on 32 vCPUs (Intel Xeon).", "Our DFT code, r²SCAN single point with band energies (10 atoms, 48 k-points, bands at 4 k-points): 20 s on 4 vCPUs (AMD EPYC).", "Our DFT code, r²SCAN DFPT Γ-point phonons, permittivity and Born charges with their ground state (10 atoms, 60 k-points, 240-point k-mesh for the density and further k-points of its own for the field's response): 5.3 min on 16 vCPUs (Intel Xeon).", "pydefect, finite-size charge corrections, 12 runs: 2 to 3 s each on 4 vCPUs (Intel Xeon), summing to 25 s.", "Its runs, timed or not, include those on the perfect crystal, and any on an element, but not those behind its hull of competing phases."]}}